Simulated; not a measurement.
{"formula": "LiNpF4", "space_group": "C2/c", "property": "effective masses", "method": {"name": "r²SCAN without spin–orbit coupling or phonons, as the bare bands' conductivity masses, averaged over each edge's carriers at 300 K", "program": "The DFT code and BoltzTraP2 26.3.1"}, "notes": ["A carrier's mass is the harmonic mean over directions.", "The distance to the next band is the least at one k-point, among the states within 0.1 eV of the edge.", "The masses are averaged over magnetic domains.", "The moments are held in their order, which a real crystal may have lost at 300 K. Another order, even of nearly the same energy, can halve or double a heavy mass.", "Values are capped at 50 mₑ. A heavier mass is only rough, and the interpolation's noise can make it far too light.", "In reality an actinide's 5f bands are much changed by spin–orbit coupling and by correlation, which are left out, so the figures for any edge that is made of them are only a rough guide.", "The remaining notes are on the crystal's structure and ground state.", "A partly filled 5f shell has several states in r²SCAN, and a calculation can end in one that is up to 0.1 eV per atom above the lowest, with another gap and another ranking of the magnetic orders.", "The ground state's moments on neptunium are the spins alone, without the orbital moments that spin–orbit coupling brings. The real moments on neptunium, and their order, may be quite different, or they may vanish.", "r²SCAN puts the filled 5f levels of neptunium too high and the empty ones too low, so the real gap may be much wider than r²SCAN's, as it was by 1.5 to 2 eV in our tests of three dioxides.", "With spin–orbit coupling a gap in r²SCAN is usually too narrow, so it needn't be nearer the real one than the gap without.", "r²SCAN can choose the wrong magnetic order, or give one to a crystal that really has none."], "caution": "Some of these results are doubtful; see the notes after them.", "values": {"electron_mass_mₑ": "over 50", "electron_masses_by_direction_mₑ": {"along c": "over 50", "along b": "over 50", "normal to the bc plane": "over 50"}, "electron_density_of_states_mass_mₑ": 35, "effective_density_of_conduction_states_at_300_K_per_cm3": 5.1e+21, "distance_to_the_next_conduction_band_of_its_spin_eV": 0.04, "hole_mass_mₑ": "over 50", "hole_masses_by_direction_mₑ": {"at 3° from c": "over 50", "along b": "over 50", "at 3° from the normal to the bc plane": "over 50"}, "hole_density_of_states_mass_mₑ": "over 50", "distance_to_the_next_valence_band_of_its_spin_eV": 0.0}, "structure": {"cell": {"a": 7.424, "b": 11.518, "c": 5.23, "beta": 133.94}, "sites": [["Li", "4e", 0, 0.1211, 0.25], ["Np", "4e", 0, 0.6258, 0.25], ["F", "8f", 0.1533, 0.2064, 0.1341], ["F", "8f", 0.2274, 0.4556, 0.3216]], "relaxed_in": "r²SCAN", "starting_structure": "a calculated one from the Alexandria database"}, "ground_state": {"method": "r²SCAN", "program": "dft", "energy_above_hull_meV_per_atom": 55, "magnetic_order": "antiferromagnetic"}, "notes_on_the_results": {"notes": ["Electrons: 320 mₑ along c, 730 along b and 1500 normal to the bc plane, with a harmonic mean of 580. Their density-of-states mass, with all bands and valleys, is 34.7 mₑ. At the edge's own wavevector, the next band of its spin lies 0.06 eV higher. Among the states within 0.1 eV of the edge, that vertical distance falls to about 0.04 eV.", "Holes: 2600 mₑ at 3° from c, 4200 along b and 7300 at 3° from the normal to the bc plane, with a harmonic mean of 4000. Their density-of-states mass, with all bands and valleys, is 56 mₑ. At the edge's own wavevector, the next band of its spin lies 0.01 eV lower. Among the states within 0.1 eV of the edge, that vertical distance falls to zero.", "The gap of these bands, 2.02 eV, is well under HSE06's, 4.03, so their edges may be other states than the real ones, or have other shapes.", "The magnetic cell is twice as large as the crystal's primitive cell. That folds the bands, so the next band can be the same one, brought from another wavevector.", "The remaining notes are on the crystal's structure and ground state.", "Against the structure on which the magnetic orders were first compared, the lowest one's relaxation strains the crystal by up to 2.5% and shifts atoms by up to 0.09 Å."], "on_the_method": {"known_error": "We have no test on magnets or on bands as narrow as its electrons' and holes', whose masses depend strongly on the functional, and whose real carriers often hop as small polarons."}}, "run_times": {"this_property": ["r²SCAN single point with band energies, 5 runs (24 atoms, 128 k-points, spin-polarised): from 2.2 min to 3.9 min (both of those: bands at 320 k-points) on 16 vCPUs, summing to 16 min.", "BoltzTraP2, band interpolation and Boltzmann transport (24 atoms, 28 bands, 86 irreducible k-points): 7 s on 4 vCPUs (AMD EPYC).", "Together these used 4.2 vCPU-hours."]}}